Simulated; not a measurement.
{"formula": "TbMo6S8", "space_group": "R-3", "property": "electron–phonon coupling and superconductivity", "method": {"name": "An attempt at harmonic phonons and their coupling to the electrons by linear response in r²SCAN, without spin–orbit coupling, and then at the isotropic Eliashberg equations, with an assumed μ* of 0.13, the conventional value (arXiv:cond-mat/9604124), which we take at the phonons' root mean square energy", "program": "our DFT code"}, "notes": ["Our DFT code relaxed the crystal again in r²SCAN, where its volume is the same. Linear response gave its harmonic phonons and their coupling to the electrons, on a mesh that stands for a supercell 11 Å wide. The electrons' smearing of 0.4 eV, with which the phonons were calculated, can hide a weak charge-density wave. For the sums over the Fermi surface, the phonons and their coupling were interpolated onto a much denser mesh.", "The 4f moments of Tb, which would break the pairs and could remove any transition, are left out.", "The remaining notes are on the crystal's structure and ground state.", "Tb is calculated as trivalent, with its 4f electrons held in the core, so their moment and levels are left out. Its PAW file is pslibrary's, regenerated with an added f projector that was set by agreement with VASP."], "caution": "Some of these results are doubtful; see the notes after them.", "values": {"electron_phonon_coupling_lambda": null, "superconducting_temperature_without_4f_moments_K": null}, "structure": {"cell": {"a": 9.129, "c": 11.347}, "sites": [["Tb", "3a", 0, 0, 0], ["Mo", "18f", 0.0176, 0.1755, 0.4026], ["S", "6c", 0, 0, 0.239], ["S", "18f", 0.0018, 0.6224, 0.749]], "relaxed_in": "r²SCAN", "starting_structure": "a calculated one from the Materials Project"}, "ground_state": {"method": "r²SCAN", "program": "our DFT code", "energy_above_hull_meV_per_atom": 0, "magnetic_order_without_4f_moments": "none"}, "notes_on_the_results": {"notes": ["No value is given. It is a semimetal or a poor metal, with a plasma energy of 1.5 eV in r²SCAN, whose few carriers depend too much on the functional and the mesh.", "The run's numbers follow all the same. They may be far off.", "Coupling: λ = 0.65, with 0.36 states per eV per atom at r²SCAN's Fermi level. The phonons that couple have a logarithmic mean of 17.1 meV and a root mean square of 23.5 meV, so λ⟨ω²⟩ = 362 meV². That product goes inversely as the mass of the atoms that move, so it weighs light atoms most, and compares the strength of scattering only between crystals of like masses. The highest phonon is 54.3 meV.", "Phonons under 21.0 meV give half of λ. By wavevector, the 43% of the zone that couples most strongly gives half. The three lowest of the 45 branches give 16%. By the atoms that move, Tb gives 0.09, Mo gives 0.32 and S gives 0.25.", "Transition: the isotropic Eliashberg equations give 3.7 K with an assumed repulsion of μ* = 0.13 at the phonons' root mean square energy, 5.3 K with 0.10 and 2.4 K with 0.16. McMillan's formula gives 4.3 K, and Allen and Dynes's 4.4 K.", "The anisotropic equations, which let the gap vary over the Fermi surface as it can in a clean crystal, and follow the density of states away from the Fermi level, give 3.7 K. At a quarter of that temperature, the middle 90% of the states at the Fermi level have gaps of 0.52 to 0.61 meV, a spread of 17% of their mean.", "The coupling makes the electrons 1 + λ = 1.65 times as heavy, and with that their heat capacity over the temperature is γ = 21.16 mJ/(mol K²) per formula unit. The bands alone give a plasma energy of E = 1.5 eV and a Fermi speed of v = 0.21 × 10⁶ m/s, in the mean over directions. Without defects, the London penetration depth is then ħc√(1 + λ)/E = 170 nm. Mitrović's fit gives a superconducting gap of Δ = 0.565 meV for the isotropic transition, and so a coherence length of ħv/(πΔ(1 + λ)) = 46.4 nm.", "With an eighth of the points on the mesh for the Fermi surface, λ comes out 1% higher, and the transition 0.2 K higher. The full mesh's density of states is within 3% of the converged one. The phonons' own mesh wasn't refined. At q = (0, 0, 1.5) and q = (0.5, 0, 0.5) in the reciprocal axes of the cell that is given, where a distortion would double the primitive cell, the phonons are merely interpolated, so an instability there could be missed.", "The remaining notes are on the crystal's structure and ground state.", "The ground state's Fermi level lies about 0.2 eV below a gap of about 1.0 eV, with 1 hole between them for every 15 atoms."], "on_the_method": {"known_error": "In our tests on 39 superconductors it gave 0.3 to 5.5 times the measured transition temperature, and typically 1.3 times, on 20 its λ was typically 1.5 times the value inferred from experiment, and a few metals that hardly superconduct, or don't, got transitions of up to 12 K, but no crystal in those tests has 4f moments. Those runs had passed the checks that this one failed."}}, "run_times": {"this_property": ["Our DFT code, r²SCAN single point (15 atoms, 32 k-points): 16 s on 4 vCPUs (Intel Xeon).", "Our DFT code, r²SCAN single point (15 atoms, 432 k-points): 13 s on 16 vCPUs (Intel Xeon).", "Our DFT code, r²SCAN relaxation (15 atoms, 128 k-points, 2 steps): 13 s on 16 vCPUs (Intel Xeon).", "Our DFT code, r²SCAN DFPT electron–phonon coupling with its ground state, Boltzmann resistivity and Eliashberg equations (15 atoms, 108 k-points, 4-point q-mesh, 2,048-point fine k- and q-mesh): 66 min on 60 vCPUs (Intel Xeon).", "Together these used 66 vCPU-hours."]}}